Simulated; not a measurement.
{"formula": "Hf2Pt2Sn", "space_group": "P4/mbm", "property": "optical response and colour of a metal", "method": {"name": "r²SCAN", "program": "dft", "known_error": "In our tests on 21 metals, its reflectance near 633 nm missed the measured one by 4 percentage points in the median, but by 19 to 28 in copper, TiN and AuAl₂, and in an earlier test by 38 in VN."}, "notes": ["The spectrum is that of independent particles, without local fields or spin–orbit coupling. The free electrons' damping isn't calculated, but taken as 0.1 eV. The transitions between bands are smeared by 0.1 eV, and their lifetimes, which would smooth peaks and dips, are left out.", "A reflectance is a flat surface's at normal incidence, and the colour is that of its mirror reflection in daylight. They and ε are means over polarisations. The film is free-standing and has that mean ε, and the sunlight is AM1.5G. The sphere is far smaller than the wavelength, and a value for a range is a mean over photon energy.", "The lowest plasmon is taken as the first energy at which ε₁ rises through zero with an ε₂ under 2, or under 5 if that zero is sharp. The strongest peak of energy loss can lie far higher. Over 8 eV ε₁ often grazes zero, so the plasmon can be many eV wide, and another zero could have counted. Its energy hasn't been tested against measurement."], "structure": {"cell": {"a": 7.5, "c": 3.413}, "sites": [["Hf", "4g", 0.1664, 0.6664, 0], ["Pt", "4h", 0.3694, 0.8694, 0.5], ["Sn", "2b", 0, 0, 0.5]], "relaxed_in": "r²SCAN", "starting_structure": "a calculated one from the Open Quantum Materials Database"}, "values": {"unscreened_plasma_energy_of_free_electrons_eV": 4.48, "least_unscreened_plasma_energy_over_polarisations_eV": 3.35, "polarisation_of_plasmon_and_onset": "along c", "lowest_plasmon_eV": 16.07, "interband_onset_eV": null, "reflectance_percent": {"450 nm": 55, "550 nm": 55, "633 nm": 57, "650 nm": 58}, "permittivity_at_633_nm": {"ε1": 4.9, "ε2": 22}, "interband_ε2": {"0.5 eV": 22, "0.75 eV": 30, "1 eV": 48, "1.25 eV": 32, "1.5 eV": 24, "2 eV": 22, "3 eV": 17, "5 eV": 9.5}, "colour_CIELAB": {"L*": 79, "a*": 1, "b*": 0, "C*": 1}, "sunlight_absorbed_by_an_opaque_piece_percent": 41, "daylight_through_a_10_nm_film_percent": 19, "width_of_hyperbolic_range_eV": 0.0, "absorption_of_a_small_sphere_in_water_um2_per_um3": {"400 to 700 nm": 13, "700 to 1350 nm": 3.7}, "mean_interband_ε2_from_800_to_2500_nm": 32}, "ground_state": {"method": "r²SCAN", "program": "dft", "energy_above_hull_meV_per_atom": 159, "magnetic_order": "none"}, "notes_on_the_results": {"notes": ["The free electrons' plasma energy is 4.48 eV (3.3 across c and 6.2 along c). The plasmon is given for light polarised along c, where the crystal conducts best. That polarisation's ε₁ first rises through zero at 2.96 eV, but with an ε₂ of 11 that is too damped to count as a plasmon. The lowest zero that is sharp, or has little loss, is the plasmon at 16.07 eV.", "Up to 8 eV, the mean ε₂ of the transitions between bands has a local peak of 48 at 1.0 eV. For light polarised along c, the ε₂ of the transitions between bands is already over 1 at 0.3 eV, the lowest energy that is looked at, so no onset is given. A clear window, in which it stays under 1 just above the plasmon, is looked for only where the plasmon lies under 5 eV.", "At 633 nm, by axis, ε is 12 + 27i across c and −8.8 + 13i along c. Depending on the polarisation, it reflects 54% across c and 64% along c, a contrast of 10 points.", "The absorption of a small sphere of it in water has no strong, clear peak between 0.5 and 5 eV, but rises to 52 μm² per μm³ by 5 eV. The sphere's plasmon needs ε₁ near −3.5 and a small ε₂.", "From 0.53 eV to 2.70 eV, ε₁ is negative for one polarisation and positive for another, and that is the widest of several such stretches. But to count as hyperbolic it has to be larger in size than ε₂ in both, and no such range is 0.05 eV wide. Within that stretch it comes nearest at 0.67 eV, where ε is 20 + 22i across c and −44 + 48i along c.", "The remaining notes are on the crystal's structure and ground state.", "Another structure of this formula, one built by analogy in space group P4_2/mnm, lies 45 meV per atom below the crystal."]}, "run_times": {"this_property": ["r²SCAN single point with independent-particle optics (10 atoms, 288 k-points, 144-point k-mesh for the optics, 202 bands, k·p interpolation between the k-points): 3.1 min on 4 vCPUs (Intel Xeon)."]}}